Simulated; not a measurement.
{"formula": "AlPO4", "space_group": "P3_121", "property": "phonon spectrum", "method": {"name": "harmonic phonons by finite displacements in r²SCAN", "program": "The DFT code for the forces and phonopy 4.13 for the dynamical matrices, with our own scripts for the force constants, their interpolation and the sums", "known_error": "In our tests of r²SCAN on insulators without moments, the highest optical frequency at Γ, without any longitudinal shift, was typically 1.3% from the measured one (91 crystals) and the entropy at 298 K 1.2% (62), with nine in ten within about 6 and 4%, but one soft polar mode was 30% too low. Those tests had phonopy's usual interpolation, and not this one, which hasn't been tested against measurement. It's least sure for the softest sound waves, which it can make too stiff or too soft, and so for the displacements, above all in layers, chains or molecules."}, "notes": ["The force constants are from frozen waves at 4 distinct wavevectors, on a superlattice that is at least 9 Å across.", "The LO–TO splitting is from Born charges and ε∞ found by perturbation theory with r²SCAN.", "The optical frequencies at Γ are without the shift of the longitudinal modes.", "On a superlattice under 10 Å across the displacements may be off by 5% or more, since it has few of the long waves on which they rest.", "The sums over the modes are given whether or not the crystal survives to each temperature, and leave out anharmonicity and thermal expansion.", "An instability between the calculated wavevectors could be missed, as could a weak one to a uniform strain.", "The Debye temperature is that of a Debye spectrum with the same mean frequency, and can lie far from the usual one, which rests on the sound waves.", "The remaining notes are on the crystal's structure and ground state.", "The gap in r²SCAN is typically 20 to 30% too narrow, by our tests."], "values": {"has_imaginary_modes": false, "highest_frequency_cm-1": 1245, "optical_frequencies_at_gamma_cm-1": [50, 109, 109, 123, 123, 150, 160, 160, 164, 197, 197, 224, 273, 306, 306, 334, 370, 370, 414, 414, 435, 445, 459, 460, 460, 465, 465, 494, 563, 563, 652, 652, 690, 705, 705, 717, 729, 750, 750, 1093, 1098, 1098, 1103, 1104, 1106, 1106, 1109, 1130, 1130, 1229, 1229], "highest_longitudinal_frequency_at_gamma_cm-1": 1245, "frequencies_at_zone_boundary_cm-1": {"A": [43, 43, 70, 77, 80, 80, 115, 123, 123, 129, 192, 192, 196, 212, 212, 275, 275, 345, 349, 349, 383, 387, 431, 431, 456, 456, 458, 458, 463, 469, 549, 549, 586, 613, 695, 695, 703, 710, 710, 738, 738, 755, 1095, 1095, 1101, 1105, 1105, 1106, 1116, 1116, 1138, 1223, 1240, 1240], "M": [59, 67, 69, 101, 117, 125, 133, 146, 166, 167, 193, 208, 223, 237, 249, 253, 265, 344, 346, 359, 365, 404, 413, 426, 432, 445, 448, 458, 468, 475, 506, 514, 574, 624, 664, 670, 702, 734, 737, 741, 749, 776, 1101, 1104, 1105, 1108, 1109, 1119, 1122, 1132, 1134, 1184, 1214, 1230], "L": [76, 80, 92, 100, 102, 110, 122, 134, 152, 183, 194, 211, 237, 241, 245, 250, 269, 323, 329, 373, 392, 395, 413, 425, 435, 437, 451, 460, 469, 471, 508, 511, 581, 614, 652, 686, 710, 717, 740, 742, 752, 776, 1101, 1101, 1108, 1108, 1114, 1114, 1122, 1132, 1135, 1183, 1213, 1230]}, "dispersion_cm-1": {"(ζ, 0, 0)": {"ζ = 0": [0, 0, 0, 50, 109, 110, 123, 123, 150, 160, 164, 165, 197, 199, 224, 273, 306, 306, 334, 370, 380, 414, 415, 435, 445, 459, 460, 461, 465, 494, 519, 563, 563, 652, 653, 690, 705, 717, 722, 729, 750, 751, 1093, 1098, 1103, 1104, 1105, 1106, 1109, 1128, 1130, 1228, 1229, 1240], "ζ = 1/4*": [57, 77, 77, 91, 95, 117, 135, 138, 151, 160, 181, 194, 201, 208, 235, 247, 287, 327, 346, 357, 372, 422, 427, 434, 437, 446, 451, 454, 464, 488, 515, 526, 563, 633, 657, 687, 702, 714, 732, 749, 755, 765, 1099, 1100, 1106, 1107, 1109, 1112, 1119, 1126, 1133, 1201, 1218, 1235], "ζ = 1/2": [59, 67, 69, 101, 117, 125, 133, 146, 166, 167, 193, 208, 223, 237, 249, 253, 265, 344, 346, 359, 365, 404, 413, 426, 432, 445, 448, 458, 468, 475, 506, 514, 574, 624, 664, 670, 702, 734, 737, 741, 749, 776, 1101, 1104, 1105, 1108, 1109, 1119, 1122, 1132, 1134, 1184, 1214, 1230]}, "(ζ, ζ, 0)": {"ζ = 0": [0, 0, 0, 50, 109, 110, 123, 123, 150, 160, 164, 165, 197, 199, 224, 273, 306, 306, 334, 370, 380, 414, 415, 435, 445, 459, 460, 461, 465, 494, 519, 563, 563, 652, 653, 690, 705, 717, 722, 729, 750, 751, 1093, 1098, 1103, 1104, 1105, 1106, 1109, 1128, 1130, 1228, 1229, 1240], "ζ = 1/3*": [61, 87, 87, 94, 120, 120, 161, 161, 177, 179, 179, 219, 225, 227, 227, 253, 294, 294, 329, 383, 383, 400, 400, 421, 437, 437, 439, 473, 475, 475, 521, 548, 548, 611, 611, 711, 718, 718, 720, 754, 764, 764, 1103, 1107, 1107, 1115, 1115, 1116, 1118, 1133, 1133, 1196, 1210, 1210], "ζ = 1/2": [59, 67, 69, 101, 117, 125, 133, 146, 166, 167, 193, 208, 223, 237, 249, 253, 265, 344, 346, 359, 365, 404, 413, 426, 432, 445, 448, 458, 468, 475, 506, 514, 574, 624, 664, 670, 702, 734, 737, 741, 749, 776, 1101, 1104, 1105, 1108, 1109, 1119, 1122, 1132, 1134, 1184, 1214, 1230]}, "(0, 0, ζ)": {"ζ = 0": [0, 0, 0, 50, 109, 109, 123, 123, 150, 160, 160, 164, 197, 197, 224, 287, 306, 306, 334, 370, 370, 414, 414, 435, 452, 459, 460, 460, 465, 465, 546, 563, 563, 652, 652, 705, 705, 711, 717, 729, 750, 750, 1094, 1098, 1098, 1103, 1106, 1106, 1109, 1130, 1130, 1229, 1229, 1245], "ζ = 1/4*": [26, 34, 43, 49, 104, 105, 116, 122, 131, 137, 178, 189, 196, 199, 221, 282, 283, 332, 339, 360, 377, 399, 425, 434, 453, 458, 458, 461, 462, 468, 547, 554, 576, 628, 675, 704, 707, 707, 714, 732, 744, 754, 1094, 1096, 1100, 1104, 1106, 1106, 1111, 1123, 1136, 1225, 1235, 1244], "ζ = 1/2": [43, 43, 70, 77, 80, 80, 115, 123, 123, 129, 192, 192, 196, 212, 212, 275, 275, 345, 349, 349, 383, 387, 431, 431, 456, 456, 458, 458, 463, 469, 549, 549, 586, 613, 695, 695, 703, 710, 710, 738, 738, 755, 1095, 1095, 1101, 1105, 1105, 1106, 1116, 1116, 1138, 1223, 1240, 1240]}}, "density_of_states": {"bin_width_cm-1": 100, "percent_of_modes": [7, 15, 10, 8, 16, 6, 6, 11, 0, 0, 1, 17, 4]}, "mean_frequency_cm-1": 552, "mean_frequency_by_element_cm-1": {"Al": 485, "P": 666, "O": 540}, "debye_temperature_of_the_mean_frequency_K": 1058, "widest_gap_cm-1": 317, "branch_groups": [{"branches": 30, "range_cm-1": [0, 494], "kinetic_energy_percent": {"O": 73, "Al": 16, "P": 11}}, {"branches": 12, "range_cm-1": [506, 776], "kinetic_energy_percent": {"O": 43, "Al": 33, "P": 24}}, {"branches": 9, "range_cm-1": [1093, 1138], "kinetic_energy_percent": {"O": 76, "P": 22}}, {"branches": 3, "range_cm-1": [1183, 1245], "kinetic_energy_percent": {"O": 67, "P": 32}}], "zero_point_energy_meV_per_atom": 102.6, "vibrational_free_energy_meV_per_atom": {"50 K": 102, "100 K": 101, "200 K": 94, "298 K": 82, "600 K": 14, "1000 K": -125}, "vibrational_entropy_J_per_K_mol_atoms": {"50 K": 1.1, "100 K": 3.8, "200 K": 9.6, "298 K": 14.8, "600 K": 27.5, "1000 K": 38.8}, "isochoric_heat_capacity_J_per_K_mol_atoms": {"50 K": 2.4, "100 K": 5.8, "200 K": 11.2, "298 K": 15.0, "600 K": 20.8, "1000 K": 23.2}, "isochoric_specific_heat_at_298_K_J_per_g_K": 0.737, "mean_on_site_force_constant_N_per_m": {"Al": 469, "P": 1091, "O": 412}, "rms_displacement_along_one_axis_at_298_K_Å": {"Al": 0.082, "P": 0.081, "O": 0.112}, "rms_displacement_along_one_axis_at_0_K_Å": {"Al": 0.046, "P": 0.042, "O": 0.062}, "rms_displacement_by_axis_at_298_K_Å": {"Al": {"c": 0.081, "perpendicular to c": 0.083}, "P": {"c": 0.08, "perpendicular to c": 0.082}, "O": {"c": 0.111, "perpendicular to c": 0.113}}}, "measured": ["Measured: Debye temperature 492.5 K (α-quartz type, 298 K, from elastic constants, ultrasonic pulse).", "Measured: heat capacity 93.18 J/(mol K) (298.15 K, evaluated compilation).", "Measured: heat capacity 93.18 J/(mol K), or 15.53 J/(K·mol of atoms) (298.15 K, low-temperature calorimetry).", "Measured: heat capacity 93.2 J/(mol K) (berlinite, single crystal, 298 K).", "Measured: standard entropy 91 J/(mol K), or 15.2 J/(K·mol of atoms) (hexagonal, 298.15 K).", "Measured: standard entropy 15.1 J/(K·mol of atoms) (hexagonal, 298 K).", "Measured: standard entropy 90.79 J/(mol K) (berlinite, single crystal, 298 K)."], "structure": {"cell": {"a": 4.952, "c": 10.972}, "sites": [["Al", "3a", 0.4658, 0, "1/3"], ["P", "3b", 0.4659, 0, "5/6"], ["O", "6c", 0.1229, 0.7069, 0.2694], ["O", "6c", 0.1557, 0.7413, 0.7833]], "relaxed_in": "r²SCAN", "starting_structure": "a measured one from the Crystallography Open Database"}, "ground_state": {"method": "r²SCAN", "program": "dft", "energy_above_hull_meV_per_atom": 0, "magnetic_order": "none"}, "notes_on_the_results": {"notes": ["For the interpolation, each force constant, apart from the dipoles' part, which is summed by Ewald's method, is shared among its pair's periodic images, with weights that fall as the seventh power of their distance, and the shares are then adjusted to meet Born and Huang's conditions of rotational invariance and zero stress. That leaves the modes at the superlattice's own wavevectors as they were calculated.", "The zone's boundary is listed only where a wave doubles the cell. The softest mode there has 59% of its kinetic energy on O, 22% on P and 19% on Al, and moves the atoms mostly perpendicular to c. O moves furthest.", "The dispersion's lines are in the reciprocal axes of the conventional cell, and run from Γ up to the wave that doubles the primitive cell. A point with * is interpolated, which is least sure for the lowest branches, and can make a real mode imaginary, or an imaginary one real. At ζ = 0 the longitudinal modes have their shift for that direction. On a superlattice under 10 Å across, a low mode with * can be off by half or more, as one was in our test of HfVGe."]}, "run_times": {"this_property": ["r²SCAN single point, 21 runs (18 atoms, 72 k-points): 12 to 23 s each on 4 vCPUs (AMD EPYC), summing to 6.5 min.", "r²SCAN single point, 64 runs (36 atoms, 36 k-points): 11 to 27 s each on 16 vCPUs, summing to 16 min.", "r²SCAN DFPT permittivity and Born charges with their ground state (18 atoms, 75 k-points, further k-points of its own for the field's response): 10 s on 16 vCPUs (AMD EPYC).", "phonopy, phonon spectrum and thermal properties from given force constants (18 atoms): 5 s on 4 vCPUs (AMD EPYC).", "phonopy, phonon spectrum and thermal properties from given force constants (18 atoms): 46 s on 1 vCPU (Intel Xeon).", "phonopy, phonon density of states from given force constants (18 atoms): 17 s on 1 vCPU (Intel Xeon).", "phonopy, phonon dispersion from given force constants (18 atoms): 1 s on 1 vCPU (Intel Xeon).", "Together these used 4.9 vCPU-hours."]}}